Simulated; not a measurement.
{"formula": "W2Mn3Fe", "space_group": "P6_3/mmc", "property": "orbital make-up of the electronic states", "method": {"name": "r²SCAN, with Löwdin's projections of the states", "program": "our DFT code", "known_error": "In our tests on 61 crystals, our DFT code and VASP agreed within 0.05 eV on a centre and 1 point on a share nine times in ten, but another choice of orbitals often changes a share by 10 to 60% of itself, and typically moves a centre by 0.1 eV, or by 0.3 for an early metal's d and 0.7 for a metal's p."}, "notes": ["Our DFT code projects the states on free atoms' orbitals, made orthogonal by Löwdin's method, and our own script averages over energy, so counts and shares are approximate.", "A shell's centre is the mean energy of the middle 80% of its filled states, over all its element's atoms, and its marks are the means around their 10% and 90% points. Its count includes its share of the bonds, so a formally empty shell has one too.", "Energies are from the Fermi level, and states are counted down to −12 eV, or −17 for W 5d. A shell may have gaps between its marks, so its centre is a mean and needn't be a level. Weight in a distant band can pull a mark far out, and the centre too.", "Densities of states are of both spins, and are converged to about 5%, except beside narrow peaks and in dips. Those at the Fermi level are averaged over about 0.1 eV, so beside a steep edge they take in its tail.", "The rest of the states lies in shells that aren't named, such as most elements' outer s, or in no orbital, as between the atoms. Most metals' empty p shells aren't projected on, so their neighbours' counts and shares take in part of that weight.", "These states are calculated without spin–orbit coupling, which would split W 5d.", "The remaining notes are on the crystal's structure and ground state.", "r²SCAN puts the magnetic metals Cr, Fe and Co too low in energy beside many of their compounds, so one that has been made can seem unstable, most of all where that element is among its competing phases.", "A non-collinear magnetic order, of which none was calculated, may be lower.", "r²SCAN can give a metal moments that are too large, or that the real one lacks, and can choose the wrong order."], "caution": "The crystal's structure or ground state is in some doubt; see the notes after the results.", "values": {"filled_shells": {"W 5d": {"electrons_per_atom": 5.1, "centre_eV": -2.63, "lower_mark_eV": -5.1, "upper_mark_eV": -0.6}, "Mn 3d": {"electrons_per_atom": 5.7, "centre_eV": -2.95, "lower_mark_eV": -4.8, "upper_mark_eV": -0.9}, "Fe 3d": {"electrons_per_atom": 6.8, "centre_eV": -2.42, "lower_mark_eV": -4.4, "upper_mark_eV": -0.8}}, "states_at_the_fermi_level_per_eV_per_atom": 0.58, "mean_states_per_eV_per_atom_in_ranges_from_the_fermi_level": {"−1.5 to 0 eV": 0.98, "−0.3 to 0 eV": 0.61, "0 to 0.3 eV": 0.68, "0 to 1.5 eV": 1.03}, "shares_at_the_fermi_level_percent": {"Mn 3d": 41, "W 5d": 33, "Fe 3d": 18, "the rest": 8}, "states_at_the_fermi_level_per_eV_per_atom_of_its_element": {"W 5d": 0.56, "Mn 3d": 0.48, "Fe 3d": 0.61}}, "structure": {"cell": {"a": 4.795, "c": 7.83}, "sites": [["W", "4f", "1/3", "2/3", 0.0647], ["Mn", "6h", 0.8301, 0.6602, 0.25], ["Fe", "2a", 0, 0, 0]], "relaxed_in": "r²SCAN", "starting_structure": "a calculated one from the Open Quantum Materials Database"}, "ground_state": {"method": "r²SCAN", "program": "our DFT code", "energy_above_hull_meV_per_atom": 118, "magnetic_order": "antiferromagnetic", "kind_of_order_is_decided_in_this_method": false}, "notes_on_the_results": {"notes": ["Within 1.5 eV of the Fermi level the density of states, per eV and atom and averaged over about 0.1 eV, is highest (1.45) at −0.95 eV. Within 1.5 eV of the Fermi level it is lowest (0.58) at the Fermi level.", "The remaining notes are on the crystal's structure and ground state.", "The magnetic order is undecided, since the lowest states are too close to rank with confidence.", "In its magnetic order, a distortion strains the crystal by up to 0.9% and shifts atoms by up to 0.09 Å, which is averaged out in the structure that is given."]}, "run_times": {"this_property": ["Our DFT code, r²SCAN single point with density of states (24 atoms, 200 k-points, 1,008-point k-mesh for the density of states, spin-polarised): 3.8 min on 16 vCPUs (AMD EPYC)."]}}